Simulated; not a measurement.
{"formula": "Co3IrGa4", "space_group": "I4/mmm", "property": "magnetocrystalline anisotropy and orbital moments", "method": {"name": "r²SCAN with spin–orbit coupling, in the projected form, by second variation, summed by tetrahedra", "program": "dft", "known_error": "On 20 ferromagnetic metals in our tests, given their measured structures and orders, it had the measured easy direction for 16 and the anisotropy constant within a factor of two for 10, but another order can reverse its sign. r²SCAN has no unique form for spins that can tilt. On 60 random magnets with small cells, in the DFT code but with smearing, older PAW data and coarser k-meshes, the spin–orbit part in its multicollinear form, which we trust less, differed from the projected form's by a median of 21%, and had the other sign for 6. In the projected form, second variation came within 10% of self-consistent runs for 56 of the 58 of those that had both."}, "notes": ["With so heavy an element, second variation can be a third off a self-consistent result.", "The anisotropy is for 0 K, and includes the dipolar energy. We haven't tested the orbital moments against measurements.", "The remaining notes are on the crystal's structure and ground state.", "r²SCAN puts the magnetic metals Cr, Fe and Co too low in energy beside many of their compounds, so one that has been made can seem unstable, most of all where that element is among its competing phases.", "r²SCAN can give a metal moments that are too large, or that the real one lacks, and can choose the wrong order."], "caution": "The crystal's structure or ground state is in some doubt; see the notes after the results.", "values": {"anisotropy_constant_MJ_per_m3": -2.06, "anisotropy_energy_meV_per_magnetic_atom": -0.42, "easy_plane_at_right_angles_to": "c", "direction_is_clear_of_the_k_point_error": true, "spin_magnetisation_T": 0.06, "orbital_moments_μB": {"spins along c": {"Co1": 0.007, "Co2": 0.023, "Ir": -0.01}, "spins along a": {"Co1": 0.048, "Co2": 0.036, "Ir": 0.0}}}, "structure": {"cell": {"a": 4.145, "c": 11.49}, "sites": [["Co", "2a", 0, 0, 0], ["Co", "4e", 0, 0, 0.249], ["Ir", "2b", 0, 0, 0.5], ["Ga", "8g", 0, 0.5, 0.1307]], "relaxed_in": "r²SCAN", "starting_structure": "a calculated one from the Alexandria database"}, "ground_state": {"method": "r²SCAN", "program": "dft", "energy_above_hull_meV_per_atom": 33, "magnetic_order": "ferrimagnetic", "kind_of_order_is_decided_in_this_method": false}, "notes_on_the_results": {"notes": ["In the calculated order, spins are opposed in all of the Co1–Co2 pairs at 2.86 Å and in none of the Co2–Co2 pairs at 2.93 Å. An element's sites are numbered as they come in the structure. The real crystal's pattern can be another.", "Spin–orbit coupling is added to the collinear state by second variation. In r²SCAN the spin moments within atomic spheres are Co1 −1.05, Co2 0.83, Ir −0.04 μB.", "The spins lie in the plane at right angles to c. Along c they cost 0.42 meV per magnetic atom more, so K = −2.06 MJ/m³, to within about 0.01 from the k-points and how they are summed.", "In meV per magnetic atom, the energy along a less that along c is made of −0.41 from spin–orbit coupling in second variation with smearing, +0.00 from removing the smearing and −0.01 from the dipolar fields between the atoms (without a sample's shape). Half the change in each element's spin–orbit energy is Co −0.11, Ir −0.30, Ga +0.01. That splits what two elements cause together equally between them, and would add up to the first part if second order were exact.", "Orbital moments are means over a site's atoms, projected on orthogonalised (Löwdin) atomic orbitals, in second variation, and positive where parallel to the atom's spin.", "The anisotropy field 2|K|/M would be 89.2 T, but no field, magnetic hardness or energy product is given as a value where μ₀M is under 0.2 T.", "The dipolar part is summed over the spin density of the run without spin–orbit coupling. It leaves out each atom's field on itself, taking an atom to be all the points that lie nearest to it.", "In its projected form, r²SCAN sees the spin density only along the direction that is being tested, so a tilt of the spins away from that direction has no exchange field.", "The finest k-mesh has 4,096 points. The directions' energies are summed on it by tetrahedra, which have no smearing but converge more slowly with the k-mesh. The density, the spin and orbital moments and the elements' shares have a Gaussian smearing of 0.1 eV. The PAW data and the cutoff, of 627 eV, are the defaults of the DFT code.", "The remaining notes are on the crystal's structure and ground state.", "The magnetic order is undecided, since the lowest states are too close to rank with confidence."]}, "run_times": {"this_property": ["r²SCAN single point (8 atoms, 512 k-points, spin-polarised): 46 s on 4 vCPUs (Intel Xeon).", "NumPy and SciPy, dipolar sum over the spin density: 7 s on 4 vCPUs (Intel Xeon).", "r²SCAN single point with force-theorem magnetic anisotropy, continued from the converged state, 2 runs (8 atoms, 512 k-points, spin-polarised): 2.0 min and 6.0 min (4,096-point k-mesh for the non-self-consistent bands) on 4 vCPUs (Intel Xeon).", "Together these used 36 vCPU-minutes."]}}